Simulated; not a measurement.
{"formula": "AgCrTe2", "space_group": "R3m", "property": "magnetic ordering temperature, exchange couplings and magnons", "method": {"name": "r²SCAN+rVV10 fit to collinear orders' energies, with a classical Monte Carlo", "program": "The DFT code and UppASD 6.0.2", "known_error": "On insulators in our tests, it came within a quarter of the measured ordering temperature for 8 of 17, and was mostly too high."}, "notes": ["The couplings are from the energies of collinear orders, with the relaxed crystal held. 14 runs were made, in cells of up to 16 atoms. The k-meshes have 48 to 98 points.", "The Curie–Weiss temperature is much rougher than an ordering temperature, and can have the wrong sign where couplings compete.", "A coupling's neighbours are the number of such pairs that an atom of its first site has, on average.", "With the same couplings, quantum spins S would have mean-field and Curie–Weiss temperatures (S + 1)/S times as large as these classical ones.", "For Cr, Mn, Fe and Ni, r²SCAN's couplings are about 1.2 to 2.2 times too strong (judging by Alaei et al., arXiv:2504.15764). Classical spins order too low, which partly hides that in the temperature.", "The values leave out spin–orbit coupling.", "The remaining notes are on the crystal's structure and ground state.", "r²SCAN+rVV10 can choose the wrong magnetic order, or give one to a crystal that really has none."], "caution": "Some of these results are doubtful; see the notes after them.", "structure": {"cell": {"a": 4.056, "c": 21.766}, "sites": [["Ag", "3a", 0, 0, 0], ["Cr", "3a", 0, 0, 0.1455], ["Te", "3a", 0, 0, 0.4092], ["Te", "3a", 0, 0, 0.877]], "relaxed_in": "r²SCAN+rVV10", "starting_structure": "a calculated one from the Materials Project"}, "values": {"neel_temperature_K": 106, "mean_field_temperature_K": 335, "curie_weiss_temperature_K": 335, "model_keeps_the_order": true, "magnon_bandwidth_meV": 92, "mean_spins_with_what_they_induce_μB": {"Cr": 3.0}, "chief_couplings": [{"pair": "Cr–Cr", "distance_Å": 4.06, "neighbours": 6, "J_meV": 17.2}, {"pair": "Cr–Cr", "distance_Å": 8.11, "neighbours": 6, "J_meV": -2.8}]}, "ground_state": {"method": "r²SCAN+rVV10", "program": "dft", "energy_above_hull_meV_per_atom": 39, "magnetic_order": "antiferromagnetic"}, "notes_on_the_results": {"notes": ["They are fitted to E = −Σ J e·e over pairs of unit vectors, so a positive J favours parallel spins. There are 4 couplings, out to 8.1 Å, which take in those of longer bonds. Of the couplings, 2 are too small to tell from none, and taken as none. The fit misses the energies by 1.8 meV per spin, where those energies span 72 meV per spin. So large a misfit could hide weak couplings that matter, so the results are rough.", "All of one atom's couplings add up to: Cr +86.6 meV.", "In the model this order is stable against every small turn, so no spiral, canting or other order lies lower.", "In one direction its order has next to no stiffness, since its layers or chains are hardly coupled or since couplings cancel, and a lone layer or chain of such spins never quite orders. So the Monte Carlo's figure is only an estimate: the temperature at which the order spreads across the finite sample that was simulated, or across one of its layers. Whether and where the real crystal orders would depend on its anisotropy and on quantum fluctuations, which are left out.", "The magnons are from linear spin-wave theory without anisotropy, and the long waves depend too much on distant couplings to be settled.", "The remaining notes are on the crystal's structure and ground state.", "Calculated moments can open a gap as narrow as this crystal's in one that is really a metal, as r²SCAN's do in TaSe₂, though a real gap may also be wider."]}, "run_times": {"this_property": ["r²SCAN+rVV10 single point, 6 runs (8 atoms, spin-polarised): from 17 s (98 k-points) to 79 s (96 k-points) on 4 vCPUs, summing to 3.7 min.", "r²SCAN+rVV10 single point, 8 runs (16 atoms, 48 k-points, spin-polarised): 22 to 62 s each on 16 vCPUs (AMD EPYC), summing to 5.9 min.", "UppASD, classical Heisenberg Monte Carlo temperature scan with the model's ground state and spin waves (2 spins and 12 couplings per cell, supercells of some thousands of spins): 22 s on 16 vCPUs (Intel Xeon).", "Together these used 1.9 vCPU-hours."]}}